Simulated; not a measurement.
{"formula": "Ti3C2", "space_group": "Fddd", "property": "plasma frequency and Fermi velocity", "method": {"name": "r²SCAN", "program": "The DFT code and BoltzTraP2 26.3.1", "known_error": "In our tests on 28 metals, its plasma frequencies missed the measured ones by 13% in the median and were mostly too high, most of all in the magnets Fe and FeSn, at 1.7 and 2.6 times the measured."}, "notes": ["BoltzTraP2 interpolated the bands from 1031 irreducible k-points. The sums over the Fermi surface are at 300 K, without spin–orbit coupling. The plasma frequency is Drude's, unscreened. All electrons are taken to have one mean free path λ, which isn't calculated. Correlations that make electrons heavier are left out."], "structure": {"origin_choice": 2, "cell": {"a": 6.094, "b": 8.679, "c": 18.344}, "sites": [["Ti", "16e", 0.3635, 0.125, 0.125], ["Ti", "32h", 0.1172, 0.3651, 0.2049], ["C", "16g", 0.125, 0.125, 0.0415], ["C", "16g", 0.125, 0.125, 0.376]], "relaxed_in": "r²SCAN", "starting_structure": "a calculated one from the Alexandria database"}, "values": {"plasma_frequency_eV": 2.54, "rms_fermi_velocity_1e5_m_per_s": 3.04, "resistivity_times_mean_free_path_1e-16_ohm_m2": 23.9, "lowest_plasma_frequency_eV": 2.14, "highest_plasma_frequency_eV": 3.09, "resistivity_times_mean_free_path_along_best_axis_1e-16_ohm_m2": 16.7, "resistivity_times_mean_free_path_along_worst_axis_1e-16_ohm_m2": 34.8}, "ground_state": {"method": "r²SCAN", "program": "dft", "energy_above_hull_meV_per_atom": 0, "magnetic_order": "none"}, "notes_on_the_results": {"notes": ["The plasma frequency is 3.09 eV along b, 2.29 along a and 2.14 along c, with a root mean square of 2.54.", "The resistivity times λ is 16.7 × 10⁻¹⁶ Ω m² along b, 27.0 along a and 34.8 along c, with a harmonic mean of 23.9."]}, "run_times": {"this_property": ["r²SCAN single point with band energies, 7 runs (20 atoms, 189 k-points): from 11 s (bands at 65 k-points) to 53 s (bands at 1,031 k-points) on 16 vCPUs (AMD EPYC), summing to 3.0 min.", "BoltzTraP2, band interpolation and Boltzmann transport, 4 runs (20 atoms, 7 bands): from 2 s (154 irreducible k-points) to 8 s (1,031 irreducible k-points) on 4 vCPUs (AMD EPYC), summing to 16 s.", "Together these used 48 vCPU-minutes."]}}